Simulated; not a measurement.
{"formula": "Ba2Co(BO3)2", "space_group": "C2/m", "property": "magnetic ground state among collinear orders", "method": {"name": "r²SCAN+U (U = 2.3 eV on Co)", "program": "dft", "known_error": "On oxides and halides with a U in our tests, it told rightly whether a magnet has a net moment or is an antiferromagnet in 158 of 184, missed measured ordered moments by 0.3 μB on average, and gave an order to 10 of 11 that really have none."}, "notes": ["The moments are spins alone, and a site's is that within a sphere whose radius is about 0.4 of its atom's shortest bond.", "A label such as O1 counts that element's sites, in the structure's order.", "In our tests on oxides, the gap in r²SCAN with a U missed measured ones by 0.5 eV on average, and was about as often too wide as too narrow."], "caution": "Some of these results are doubtful; see the notes after them.", "values": {"magnetic_order": "antiferromagnetic", "kind_of_order_is_decided_in_this_method": true, "net_moment_μB_per_formula_unit": 0.0, "site_moments_μB": {"Co": [2.55, -2.55], "O1": [0.04, -0.04], "O4": [0.03, -0.03]}, "list_of_orders": [{"order": "the ground state's order (spins opposed in half of the Co–Co pairs at 4.75 Å, all at 5.50 Å and all at 5.98 Å)", "energy_meV_per_magnetic_atom": -2.7}, {"order": "spins opposed in half of the Co–Co pairs at 4.75 Å, none at 5.50 Å and all at 5.98 Å", "energy_meV_per_magnetic_atom": -2.7}, {"order": "spins opposed in half of the Co–Co pairs at 4.75 Å, all at 5.50 Å and none at 5.98 Å", "energy_meV_per_magnetic_atom": -2.6}, {"order": "spins opposed in half of the Co–Co pairs at 4.75 Å, none at 5.50 Å and none at 5.98 Å", "energy_meV_per_magnetic_atom": -2.5}, {"order": "spins opposed in all of the Co–Co pairs at 4.75 Å, none at 5.50 Å and all at 5.98 Å", "energy_meV_per_magnetic_atom": -1.9}, {"order": "parallel spins", "energy_meV_per_magnetic_atom": 0}]}, "structure": {"cell": {"a": 12.06, "b": 5.311, "c": 10.425, "beta": 118.07}, "sites": [["Ba", "4i", 0.0907, 0, 0.4031], ["Ba", "4i", 0.329, 0, 0.8512], ["Co", "4i", 0.3872, 0, 0.2014], ["B", "4i", 0.0914, 0, 0.9343], ["B", "4i", 0.3628, 0, 0.4255], ["O", "4i", 0.2047, 0, 0.0577], ["O", "4i", 0.3511, 0, 0.55], ["O", "8j", 0.034, 0.2263, 0.8705], ["O", "8j", 0.1334, 0.2793, 0.644]], "relaxed_in": "r²SCAN+U (U = 2.3 eV on Co)", "starting_structure": "a calculated one from the Open Quantum Materials Database"}, "ground_state": {"method": "r²SCAN+U", "program": "dft", "energy_above_hull_meV_per_atom": 0}, "notes_on_the_results": {"notes": ["By their coarse meshes of k-points, the list's energies can be several meV off.", "Spins are opposed in half of the Co–Co pairs at 4.75 Å and in all at 5.31 Å. The spins form (110) layers 1.1 to 3.7 Å apart, two up and two down.", "This is the lowest state found from 13 collinear starts. The list's distances and energies, per Co, are from rougher runs with fewer k-points, on the structure relaxed from parallel spins. With the full k-points, and relaxed only where that promised a gain, this state lies 2.7 meV per Co below parallel spins. The list leaves out further states, from −1.8 up.", "The electrons with a U may settle in several states, and this is the lowest that a search found in this cell."]}}